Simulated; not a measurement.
{"material": "Al₀.₉₃₇₅Ga₀.₀₆₂₅N/In₀.₁₂₅Al₀.₈₇₅N on GaN(0001)", "family": "junctions of wurtzite nitrides and oxides", "design": {"substrate": "GaN", "face": "0001", "first": "Al0.9375Ga0.0625N", "second": "In0.125Al0.875N"}, "junction": "Al₀.₉₃₇₅Ga₀.₀₆₂₅N/In₀.₁₂₅Al₀.₈₇₅N on GaN(0001)", "substrate": "GaN", "face": "0001", "method": "VASP. Each layer is strained to the substrate's lattice and relaxed in r²SCAN+rVV10. Its band edges are HSE06's, plus the shift that spin–orbit coupling gives the valence edge in r²SCAN. A superlattice of the two, relaxed in r²SCAN, lines them up. An alloy's conduction edge is the centre of its lowest unfolded valley.", "check_against_measurements": {"summary": "Against ten measured wurtzite junctions, all with GaN or ZnO as one side, changes in the barrier for holes were worse than predicting none. That comes from ScAlN on GaN, which missed a second-hand value (Jin et al., 2020, as quoted by Lonergan et al., 2026) by 0.79 eV. Our DFT code gives the same barrier within 0.01, and the cause is unchecked. Scandium was left out of these rules after that was seen. The other nine missed by 0.07 on average, where their measured barriers average only 0.11 and none is over 0.25, so they miss the bar too. Of four barriers for electrons, two came out at about half the measured value, and one at over twice it. Larger barriers are unchecked, and the gaps weren't scored.", "properties": {"barrier for electrons": {"bar": "missed, with only four measured junctions against the six needed, which were 0.18 eV off on barriers that average 0.33", "least_change_taken_as_resolved": "0.35 eV"}, "barrier for holes": {"bar": "missed, with an error in a change of 0.25 eV, or 0.09 without one junction with scandium, where predicting no change has 0.17 and the bar is half of that", "least_change_taken_as_resolved": "0.35 eV"}}, "failed": {"barrier for holes, counting one junction with scandium, which was then left out of the family": "an error in a change of 0.25 eV, against a bar of 0.09 and 0.17 for predicting no change"}}, "limits": "The atoms are at rest and the interfaces abrupt. Each layer is taken as coherent and uniform, whether or not it could be grown so. This method's gaps are mostly too small, by up to about 0.3 eV in cubic III–V compounds, 0.5 in cubic II–VI ones and 0.9 in ZnO, so it can close a narrow gap that is really open. On this polar face the layers' polarisation gives them fields. The barriers are the steps at the interfaces, without those. An alloy's small cell can split its top valence bands without any strain, which lifts its valence edge. The small cell also mixes the valleys, so the conduction edge can lie 0.3 eV above the cell's lowest level, and is then uncertain by about 0.1. The line-up is the mean over two cuts of the alloy's cell, of which the first is shown.", "definition": "A barrier is the step in energy that a carrier meets in passing from the first layer into the second, as the mean of the superlattice's two interfaces. For electrons it is the second layer's conduction edge less the first's, and for holes the first layer's valence edge less the second's.", "barriers_eV": {"HSE06": {"electrons": -0.61, "holes": 0.018}, "HSE06 with spin–orbit coupling": {"electrons": -0.61, "holes": 0.018}}, "alignment_as_calculated": "of type II, with electrons in the second layer and holes in the first, whose edges lie 4.32 eV apart, though its smaller barrier is near enough to zero for the method's error to change the type", "fields_along_0001_in_the_superlattices_layers_MV_per_cm": [2.5, -1.8], "first_layer": {"material": "Al0.9375Ga0.0625N", "cell": "one special quasirandom structure of 32 atoms", "unstrained_a_by_Vegards_law_A": 3.107, "mean_strain_in_plane_percent": 2.41, "strain_along_growth_axis_percent": -1.36, "mean_tensile_stress_in_plane_GPa": 10.8, "mean_bond_lengths_A": {"Al–N": 1.912, "Ga–N": 1.963}, "band_gap_eV": {"HSE06": 4.93, "HSE06 with spin–orbit coupling": 4.93}, "HSE06_valleys_above_conduction_edge_eV": {"Γ": [0.0], "U": [1.12, 1.12, 1.12], "K": [1.41], "M": [1.65, 1.65, 1.65]}, "r2SCAN_splitting_of_top_two_valence_bands_by_strain_and_the_cells_low_symmetry_eV": 0.452, "structure_before_relaxing": {"cell_A": [[6.364, 0.0, 0.0], [-3.182, 5.511, 0.0], [0.0, 0.0, 9.824]], "symbols": ["Al", "N", "Al", "N", "Al", "N", "Al", "N", "Al", "N", "Al", "N", "Al", "N", "Al", "N", "Al", "N", "Al", "N", "Al", "N", "Al", "N", "Al", "N", "Al", "N", "Al", "N", "Ga", "N"], "positions_A": [[0.0, 1.837, 1.228], [0.0, 1.837, 3.07], [1.591, 0.919, 3.684], [1.591, 0.919, 0.614], [0.0, 1.837, 6.14], [0.0, 1.837, 7.982], [1.591, 0.919, 8.596], [1.591, 0.919, 5.526], [-1.591, 4.593, 1.228], [-1.591, 4.593, 3.07], [0.0, 3.674, 3.684], [0.0, 3.674, 0.614], [-1.591, 4.593, 6.14], [-1.591, 4.593, 7.982], [0.0, 3.674, 8.596], [0.0, 3.674, 5.526], [3.182, 1.837, 1.228], [3.182, 1.837, 3.07], [4.773, 0.919, 3.684], [4.773, 0.919, 0.614], [3.182, 1.837, 6.14], [3.182, 1.837, 7.982], [4.773, 0.919, 8.596], [4.773, 0.919, 5.526], [1.591, 4.593, 1.228], [1.591, 4.593, 3.07], [3.182, 3.674, 3.684], [3.182, 3.674, 0.614], [1.591, 4.593, 6.14], [1.591, 4.593, 7.982], [3.182, 3.674, 8.596], [3.182, 3.674, 5.526]]}, "structure_after_relaxing": {"cell_A": [[6.364, 0.0, 0.0], [-3.182, 5.511, 0.0], [0.0, 0.0, 9.831]], "symbols": ["Al", "N", "Al", "N", "Al", "N", "Al", "N", "Al", "N", "Al", "N", "Al", "N", "Al", "N", "Al", "N", "Al", "N", "Al", "N", "Al", "N", "Al", "N", "Al", "N", "Al", "N", "Ga", "N"], "positions_A": [[0.0, 1.837, 1.197], [0.0, 1.837, 3.101], [1.589, 0.92, 3.656], [1.591, 0.918, 0.647], [0.0, 1.837, 6.111], [0.0, 1.837, 8.022], [1.591, 0.919, 8.57], [1.588, 0.92, 5.556], [-1.586, 4.596, 1.208], [-1.588, 4.595, 3.11], [0.0, 3.672, 3.656], [0.0, 3.675, 0.647], [-1.589, 4.594, 6.1], [-1.556, 4.613, 8.0], [-0.0, 3.674, 8.57], [0.0, 3.671, 5.556], [3.182, 1.831, 1.208], [3.182, 1.833, 3.11], [4.775, 0.92, 3.656], [4.773, 0.918, 0.647], [3.182, 1.835, 6.1], [3.182, 1.796, 8.0], [4.773, 0.919, 8.57], [4.776, 0.92, 5.556], [1.586, 4.596, 1.208], [1.588, 4.595, 3.11], [3.182, 3.674, 3.651], [3.182, 3.674, 0.704], [1.589, 4.594, 6.1], [1.556, 4.613, 8.0], [3.182, 3.674, 8.572], [3.182, 3.674, 5.557]]}}, "second_layer": {"material": "In0.125Al0.875N", "cell": "one special quasirandom structure of 32 atoms", "unstrained_a_by_Vegards_law_A": 3.157, "mean_strain_in_plane_percent": 0.79, "strain_along_growth_axis_percent": -0.35, "mean_tensile_stress_in_plane_GPa": 3.5, "mean_bond_lengths_A": {"Al–N": 1.909, "In–N": 2.1}, "band_gap_eV": {"HSE06": 4.338, "HSE06 with spin–orbit coupling": 4.338}, "HSE06_valleys_above_conduction_edge_eV": {"Γ": [0.0], "U": [1.48, 1.49, 1.48], "K": [1.84], "M": [2.26, 2.24, 2.26]}, "r2SCAN_splitting_of_top_two_valence_bands_by_strain_and_the_cells_low_symmetry_eV": 0.122, "structure_before_relaxing": {"cell_A": [[6.364, 0.0, 0.0], [-3.182, 5.511, 0.0], [0.0, 0.0, 10.078]], "symbols": ["In", "N", "Al", "N", "Al", "N", "Al", "N", "Al", "N", "In", "N", "Al", "N", "Al", "N", "Al", "N", "Al", "N", "Al", "N", "Al", "N", "Al", "N", "Al", "N", "Al", "N", "Al", "N"], "positions_A": [[0.0, 1.837, 1.26], [0.0, 1.837, 3.149], [1.591, 0.919, 3.779], [1.591, 0.919, 0.63], [0.0, 1.837, 6.299], [0.0, 1.837, 8.189], [1.591, 0.919, 8.818], [1.591, 0.919, 5.669], [-1.591, 4.593, 1.26], [-1.591, 4.593, 3.149], [0.0, 3.674, 3.779], [0.0, 3.674, 0.63], [-1.591, 4.593, 6.299], [-1.591, 4.593, 8.189], [0.0, 3.674, 8.818], [0.0, 3.674, 5.669], [3.182, 1.837, 1.26], [3.182, 1.837, 3.149], [4.773, 0.919, 3.779], [4.773, 0.919, 0.63], [3.182, 1.837, 6.299], [3.182, 1.837, 8.189], [4.773, 0.919, 8.818], [4.773, 0.919, 5.669], [1.591, 4.593, 1.26], [1.591, 4.593, 3.149], [3.182, 3.674, 3.779], [3.182, 3.674, 0.63], [1.591, 4.593, 6.299], [1.591, 4.593, 8.189], [3.182, 3.674, 8.818], [3.182, 3.674, 5.669]]}, "structure_after_relaxing": {"cell_A": [[6.364, 0.0, 0.0], [-3.182, 5.511, 0.0], [0.0, 0.0, 10.091]], "symbols": ["In", "N", "Al", "N", "Al", "N", "Al", "N", "Al", "N", "In", "N", "Al", "N", "Al", "N", "Al", "N", "Al", "N", "Al", "N", "Al", "N", "Al", "N", "Al", "N", "Al", "N", "Al", "N"], "positions_A": [[-0.0, 1.823, 1.212], [-0.0, 1.698, 3.331], [1.598, 0.904, 3.81], [1.73, 0.857, 0.556], [-0.0, 1.807, 6.335], [-0.0, 1.82, 8.252], [1.617, 0.911, 8.773], [1.601, 0.899, 5.729], [-1.598, 4.612, 1.183], [-1.717, 4.679, 3.086], [0.0, 3.72, 3.814], [0.0, 3.822, 0.577], [-1.614, 4.589, 6.344], [-1.616, 4.591, 8.229], [0.0, 3.694, 8.759], [-0.0, 3.671, 5.941], [3.182, 1.826, 1.23], [3.182, 1.835, 3.18], [4.766, 0.904, 3.81], [4.634, 0.857, 0.556], [3.182, 1.84, 6.282], [3.182, 1.85, 8.177], [4.747, 0.911, 8.773], [4.763, 0.899, 5.729], [1.598, 4.612, 1.183], [1.717, 4.679, 3.086], [3.182, 3.693, 3.738], [3.182, 3.661, 0.63], [1.614, 4.589, 6.344], [1.616, 4.591, 8.229], [3.182, 3.663, 8.812], [3.182, 3.676, 5.674]]}}, "superlattice_before_relaxing": {"cell_A": [[6.364, 0.0, 0.0], [-3.182, 5.511, 0.0], [0.0, 0.0, 29.882]], "symbols": ["Al", "N", "Al", "N", "Al", "N", "Al", "N", "Al", "N", "Al", "N", "Al", "N", "Al", "N", "Al", "N", "Al", "N", "Al", "N", "Al", "N", "Al", "N", "Al", "N", "Al", "N", "Ga", "N", "Al", "N", "Al", "N", "Al", "N", "Al", "N", "Al", "N", "Al", "N", "Al", "N", "Al", "N", "In", "N", "Al", "N", "Al", "N", "Al", "N", "Al", "N", "In", "N", "Al", "N", "Al", "N", "Al", "N", "Al", "N", "Al", "N", "Al", "N", "Al", "N", "Al", "N", "Al", "N", "Al", "N", "In", "N", "Al", "N", "Al", "N", "In", "N", "Al", "N", "Al", "N", "Al", "N", "Al", "N"], "positions_A": [[0.0, 1.837, 1.197], [0.0, 1.837, 3.101], [1.589, 0.92, 3.656], [1.591, 0.918, 0.647], [0.0, 1.837, 6.111], [0.0, 1.837, 8.022], [1.591, 0.919, 8.57], [1.588, 0.92, 5.556], [-1.586, 4.596, 1.208], [-1.588, 4.595, 3.11], [0.0, 3.672, 3.656], [0.0, 3.675, 0.647], [-1.589, 4.594, 6.1], [-1.556, 4.613, 8.0], [0.0, 3.674, 8.57], [0.0, 3.671, 5.556], [3.182, 1.831, 1.208], [3.182, 1.833, 3.11], [4.775, 0.92, 3.656], [4.773, 0.918, 0.647], [3.182, 1.835, 6.1], [3.182, 1.796, 8.0], [4.773, 0.919, 8.57], [4.776, 0.92, 5.556], [1.586, 4.596, 1.208], [1.588, 4.595, 3.11], [3.182, 3.674, 3.651], [3.182, 3.674, 0.704], [1.589, 4.594, 6.1], [1.556, 4.613, 8.0], [3.182, 3.674, 8.572], [3.182, 3.674, 5.557], [0.0, 1.837, 11.028], [0.0, 1.837, 12.932], [1.589, 0.92, 13.486], [1.591, 0.918, 10.478], [-1.586, 4.596, 11.039], [-1.588, 4.595, 12.941], [0.0, 3.672, 13.486], [0.0, 3.675, 10.478], [3.182, 1.831, 11.039], [3.182, 1.833, 12.941], [4.775, 0.92, 13.486], [4.773, 0.918, 10.478], [1.586, 4.596, 11.039], [1.588, 4.595, 12.941], [3.182, 3.674, 13.481], [3.182, 3.674, 10.535], [-0.0, 1.823, 15.958], [-0.0, 1.698, 18.077], [1.598, 0.904, 18.556], [1.73, 0.857, 15.302], [-0.0, 1.807, 21.081], [-0.0, 1.82, 22.998], [1.617, 0.911, 23.519], [1.601, 0.899, 20.475], [-1.598, 4.612, 15.929], [-1.717, 4.679, 17.832], [-0.0, 3.72, 18.559], [-0.0, 3.822, 15.323], [-1.614, 4.589, 21.09], [-1.616, 4.591, 22.975], [-0.0, 3.694, 23.505], [-0.0, 3.671, 20.687], [3.182, 1.826, 15.975], [3.182, 1.835, 17.926], [4.766, 0.904, 18.556], [4.634, 0.857, 15.302], [3.182, 1.84, 21.028], [3.182, 1.85, 22.923], [4.747, 0.911, 23.519], [4.763, 0.899, 20.475], [1.598, 4.612, 15.929], [1.717, 4.679, 17.832], [3.182, 3.693, 18.484], [3.182, 3.661, 15.376], [1.614, 4.589, 21.09], [1.616, 4.591, 22.975], [3.182, 3.663, 23.558], [3.182, 3.676, 20.42], [-0.0, 1.823, 26.049], [-0.0, 1.698, 28.168], [1.598, 0.904, 28.647], [1.73, 0.857, 25.393], [-1.598, 4.612, 26.02], [-1.717, 4.679, 27.923], [-0.0, 3.72, 28.651], [-0.0, 3.822, 25.414], [3.182, 1.826, 26.067], [3.182, 1.835, 28.017], [4.766, 0.904, 28.647], [4.634, 0.857, 25.393], [1.598, 4.612, 26.02], [1.717, 4.679, 27.923], [3.182, 3.693, 28.575], [3.182, 3.661, 25.467]]}, "superlattice_after_relaxing": {"cell_A": [[6.364, 0.0, 0.0], [-3.182, 5.511, 0.0], [0.0, 0.0, 29.882]], "symbols": ["Al", "N", "Al", "N", "Al", "N", "Al", "N", "Al", "N", "Al", "N", "Al", "N", "Al", "N", "Al", "N", "Al", "N", "Al", "N", "Al", "N", "Al", "N", "Al", "N", "Al", "N", "Ga", "N", "Al", "N", "Al", "N", "Al", "N", "Al", "N", "Al", "N", "Al", "N", "Al", "N", "Al", "N", "In", "N", "Al", "N", "Al", "N", "Al", "N", "Al", "N", "In", "N", "Al", "N", "Al", "N", "Al", "N", "Al", "N", "Al", "N", "Al", "N", "Al", "N", "Al", "N", "Al", "N", "Al", "N", "In", "N", "Al", "N", "Al", "N", "In", "N", "Al", "N", "Al", "N", "Al", "N", "Al", "N"], "positions_A": [[-0.0, 1.803, 1.215], [-0.0, 1.81, 3.112], [1.59, 0.915, 3.671], [1.606, 0.896, 0.637], [-0.0, 1.836, 6.111], [-0.0, 1.836, 8.014], [1.587, 0.917, 8.572], [1.592, 0.918, 5.561], [-1.61, 4.59, 1.25], [-1.61, 4.591, 3.135], [-0.0, 3.662, 3.636], [-0.0, 3.671, 0.848], [-1.583, 4.589, 6.102], [-1.552, 4.613, 7.996], [-0.0, 3.671, 8.571], [-0.0, 3.666, 5.542], [3.182, 1.832, 1.197], [3.182, 1.836, 3.101], [4.774, 0.915, 3.671], [4.758, 0.896, 0.637], [3.182, 1.827, 6.117], [3.182, 1.792, 8.007], [4.777, 0.917, 8.572], [4.772, 0.918, 5.561], [1.61, 4.59, 1.25], [1.61, 4.591, 3.135], [3.182, 3.665, 3.69], [3.182, 3.672, 0.6], [1.583, 4.589, 6.102], [1.552, 4.613, 7.996], [3.182, 3.676, 8.564], [3.182, 3.665, 5.578], [-0.0, 1.841, 11.039], [0.0, 1.845, 12.952], [1.617, 0.916, 13.459], [1.587, 0.92, 10.473], [-1.589, 4.594, 11.027], [-1.595, 4.593, 12.917], [0.0, 3.704, 13.481], [-0.0, 3.673, 10.471], [3.182, 1.838, 11.018], [3.182, 1.849, 12.899], [4.747, 0.916, 13.459], [4.777, 0.92, 10.473], [1.589, 4.594, 11.027], [1.595, 4.593, 12.917], [3.182, 3.672, 13.478], [3.182, 3.678, 10.513], [0.0, 1.824, 15.984], [0.0, 1.704, 18.102], [1.598, 0.91, 18.568], [1.728, 0.859, 15.333], [0.0, 1.81, 21.078], [-0.0, 1.822, 22.995], [1.617, 0.913, 23.506], [1.602, 0.902, 20.485], [-1.602, 4.618, 15.956], [-1.721, 4.685, 17.855], [0.0, 3.727, 18.565], [0.0, 3.828, 15.376], [-1.613, 4.592, 21.09], [-1.617, 4.593, 22.972], [-0.0, 3.697, 23.49], [0.0, 3.675, 20.695], [3.182, 1.832, 15.99], [3.182, 1.84, 17.944], [4.766, 0.91, 18.568], [4.637, 0.86, 15.333], [3.182, 1.843, 21.03], [3.182, 1.853, 22.922], [4.747, 0.913, 23.506], [4.762, 0.902, 20.485], [1.602, 4.618, 15.956], [1.721, 4.685, 17.855], [3.182, 3.697, 18.499], [3.182, 3.67, 15.398], [1.613, 4.592, 21.09], [1.617, 4.593, 22.972], [3.182, 3.666, 23.544], [3.182, 3.679, 20.431], [0.0, 1.824, 26.02], [-0.0, 1.7, 28.142], [1.6, 0.904, 28.608], [1.731, 0.858, 25.378], [-1.599, 4.613, 25.994], [-1.721, 4.679, 27.896], [-0.0, 3.723, 28.605], [-0.0, 3.824, 25.399], [3.182, 1.828, 26.042], [3.182, 1.837, 27.989], [4.764, 0.904, 28.608], [4.633, 0.858, 25.378], [1.599, 4.613, 25.994], [1.721, 4.679, 27.896], [3.182, 3.692, 28.543], [3.182, 3.662, 25.451]]}, "run_times": ["r²SCAN+rVV10 relaxation of a strained layer in VASP, 2 runs (32 atoms): 912 to 1,568 s each on 16 vCPUs (AMD EPYC).", "r²SCAN and HSE06 levels of a strained layer in VASP, 2 runs (32 atoms): 919 to 1,230 s each on 16 vCPUs (AMD EPYC).", "r²SCAN levels of a strained layer, without and with spin–orbit coupling, in VASP, 2 runs (32 atoms): 370 to 554 s each on 16 vCPUs (AMD EPYC, Intel Xeon).", "r²SCAN relaxation of the superlattice in VASP, 2 runs (96 atoms): 677 to 736 s each on 60 vCPUs (AMD EPYC)."]}